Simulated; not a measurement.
{"series": "adsorption of a growth species, as the crystal changes (reaction: As₂(g) → As₂*; face: (001)-2×1; cover: none)", "what_changes": "the crystal", "about": "These values are gathered from the members' own records, and the series may have further members that aren't given here. A pair of members is compared in the methods that have both. The methods disagree on it if two put it in opposite orders, each by more than any stated margin, and it's otherwise too close to tell if one is within that margin. Signs are counted likewise. A percentage is null where the mean size is within the margin. Agreement between methods doesn't show that they're right.", "quantities": [{"quantity": "the adsorption energy, in eV", "methods_and_checks": ["Plane-wave PAW DFT on slabs in the DFT code, with no zero-point terms. A learned potential proposed the structures, r²SCAN+rVV10 converged them, and any other method is a single point on those. This sort of step hasn't been checked against measurements. Where 17 of our saddles' energies from the gas were set against experiments, mostly for small molecules on silicon and metals, r²SCAN+rVV10 was off by 0.38 eV on average (70% of their mean size), and too low in 16. On the same structures the error was 0.30 eV (55%) in rev-vdW-DF2, 0.28 eV (51%) in RPBE. RPBE has no dispersion term, so can put a state that dispersion binds, as it does a large adsorbed molecule, far too high. The methods' agreement is therefore also counted without it."], "members": [{"member": "Ge", "r²SCAN+rVV10": -3.04, "HSE06-D3(BJ)": -3.11, "rev-vdW-DF2": -2.42, "RPBE": -1.79}, {"member": "Si", "r²SCAN+rVV10": -4.2, "HSE06-D3(BJ)": -4.3, "rev-vdW-DF2": -3.68, "RPBE": -3.12}], "agreement": {"margin": 0.03, "all methods but RPBE": {"on_each_member's_sign": {"agree": 2, "disagree": 0}, "on_each_pair's_order": {"agree": 1, "disagree": 0}}, "all methods": {"on_each_member's_sign": {"agree": 2, "disagree": 0}, "on_each_pair's_order": {"agree": 1, "disagree": 0}}, "HSE06-D3(BJ) against r²SCAN+rVV10": {"on_each_member's_sign": {"agree": 2, "disagree": 0}, "on_each_pair's_order": {"agree": 1, "disagree": 0}, "mean_difference": -0.085, "mean_absolute_difference_as_percent_of_the_mean_size": 2.3, "mean_absolute_difference_in_changes_between_members_as_percent_of_their_mean_size": 2.6}, "rev-vdW-DF2 against r²SCAN+rVV10": {"on_each_member's_sign": {"agree": 2, "disagree": 0}, "on_each_pair's_order": {"agree": 1, "disagree": 0}, "mean_difference": 0.57, "mean_absolute_difference_as_percent_of_the_mean_size": 15.7, "mean_absolute_difference_in_changes_between_members_as_percent_of_their_mean_size": 8.6}, "RPBE against r²SCAN+rVV10": {"on_each_member's_sign": {"agree": 2, "disagree": 0}, "on_each_pair's_order": {"agree": 1, "disagree": 0}, "mean_difference": 1.17, "mean_absolute_difference_as_percent_of_the_mean_size": 32.2, "mean_absolute_difference_in_changes_between_members_as_percent_of_their_mean_size": 14.7}}}]}